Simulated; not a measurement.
{"formula": "BiSI", "space_group": "Pnma", "property": "relaxed structure and ground state", "method": {"name": "optB88-vdW", "program": "VASP 6.6.1", "in_general": "The crystal is relaxed with density functional theory in VASP, a plane-wave PAW code, using optB88-vdW, a nonlocal van der Waals functional, with spin. DFT starts from a learned potential's guess (PET-MAD or PET-OMat) where that lies near the starting structure, and from the starting structure too where the guess goes far. A few collinear magnetic orders are tried wherever a moment survives, and the relaxation keeps the starting symmetry unless such an order lowers it. All this is at 0 K, for perfectly ordered crystals, without zero-point energy, spin–orbit coupling or a Hubbard U. VASP gives the energies, forces and stresses, and our own optimiser moves the atoms and the cell, with the stress corrected for the finite cutoff.", "caveats": ["Spin–orbit coupling, which is left out, may narrow or close this gap. In our tests on 266 insulators with bismuth, pooled over methods from PBE and r²SCAN to hybrids and G₀W₀, it took 0.45 eV off the gap in the median, and up to 1.7."]}, "values": {"volume_Å3_per_atom": 31.62, "density_g_per_cm3": 6.44, "formation_energy_eV_per_atom": -0.457, "band_gap_eV": 1.67, "least_direct_gap_eV": 1.69, "magnetic_order": "none"}, "structure": {"cell": {"a": 8.615, "b": 4.197, "c": 10.493}, "sites": [["Bi", "4c", 0.1307, 0.25, 0.1231], ["S", "4c", 0.3388, 0.25, 0.4519], ["I", "4c", 0.5109, 0.25, 0.8287]], "relaxed_in": "optB88-vdW", "starting_structure": "a measured one from the Crystallography Open Database", "before_relaxation": {"space_group": "Pnma", "cell": {"a": 8.46, "b": 4.14, "c": 10.15}, "sites": [["Bi", "4c", 0.13, 0.25, 0.127], ["S", "4c", 0.325, 0.25, 0.46], ["I", "4c", 0.48, 0.25, 0.82]]}}, "measured": ["Measured at an unlisted temperature: a = 8.460 Å, b = 4.140 Å and c = 10.150 Å (Dönges, Zeitschrift für anorganische und allgemeine Chemie 263, 112, 1950; COD 1535800). The relaxed volume is 6.7% larger. In the measured cell, the relaxed fractional coordinates put every atom within 0.28 Å of its measured place."], "notes_on_the_results": {"notes": ["Relaxed BiSI: space group Pnma, 12 atoms in the primitive cell, 31.62 Å³ per atom, 6.44 g/cm³", "Neighbours: Bi has 3 S (1 at 2.64 and 2 at 2.77 Å) and 4 I (2 at 3.25 and 2 at 3.77 Å) [1 more I at 4.50 Å]. S has 3 Bi (1 at 2.64 and 2 at 2.77 Å). I has 4 Bi (2 at 3.25 and 2 at 3.77 Å, the nearest two 81° apart).", "The strongest bonds, judged by their lengths, form chains, and the shortest contact between those is S–I at 3.64 Å.", "DFT ends in this structure both from the starting structure and from a learned potential's guess.", "Formation energy: −0.457 eV per atom, from rhombohedral Bi (space group R-3m), orthorhombic S₈ (space group Fddd) and solid I₂ (space group Cmce).", "Magnetism: no moments survive from a start with parallel spins.", "Band gap (optB88-vdW): 1.67 eV, indirect, from a point near k = (0.05, 0, 0.45) to a point near k = (0.3, 0, 0.42). At their nearest, the two edges' k-points lie 0.18 Å⁻¹ apart. The least direct gap is 1.69 eV, at a point near k = (0.25, 0, 0.4). Spin–orbit coupling, which is left out, may narrow or close this gap. In our tests on 266 insulators with bismuth, pooled over methods from PBE and r²SCAN to hybrids and G₀W₀, it took 0.45 eV off the gap in the median, and up to 1.7. Here k is in the reciprocal axes of the conventional cell."]}, "run_times": {"this_calculation": ["VASP, optB88-vdW single point, 2 runs (12 atoms, 16 k-points, spin-polarised, light settings): 72 to 81 s each on 16 vCPUs.", "The learned potential PET-OMat, finite-difference Hessian to precondition DFT's relaxation, 3 runs (12 atoms): 7 to 8 s each on 4 vCPUs (Intel Xeon), summing to 23 s.", "VASP, optB88-vdW relaxation, 3 runs (12 atoms): from 3.3 min (60 k-points, 3 steps) to 4.6 min (16 k-points, 6 steps) on 16 vCPUs, summing to 12 min.", "VASP, optB88-vdW single point with band energies (12 atoms, 36 k-points, bands at 130 k-points): 2.7 min on 16 vCPUs (AMD EPYC).", "Together these used 4.6 vCPU-hours."]}}